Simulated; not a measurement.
{"formula": "ZrTiV4", "space_group": "I-4m2", "property": "magnetic ground state among collinear orders", "method": {"name": "r²SCAN", "program": "dft", "known_error": "On metals of V to Ni other than oxides and halides in our tests, it told rightly whether a magnet has a net moment or is an antiferromagnet in 82 of 96, made strong magnets' net moments 14% too large on average, and gave moments to 13 of 22 that have no magnetic order. Its competing phases and elements may have used any of our builds. Put on one zero, their energies agreed within 0.13 meV per atom in nine of ten, but about one magnetic run in fifty ended in another state."}, "notes": ["The moments are spins alone, and a site's is that within a sphere whose radius is about 0.4 of its atom's shortest bond.", "Plain r²SCAN's moments in the antiferromagnetic metals that we tested were about right where the measured ones are large, but 1 to 2 μB too high where those are about 2 μB or less. Plain r²SCAN also gives moments, small or large, to many metals that have no magnetic order."], "caution": "Some of these results are doubtful; see the notes after them.", "values": {"magnetic_order": "antiferromagnetic", "kind_of_order_is_decided_in_this_method": false, "net_moment_μB_per_formula_unit": 0.0, "site_moments_μB": {"V": [0.71, -0.71]}, "list_of_orders": [{"order": "the ground state's order (spins opposed in 2/3 of the V–V pairs at 2.56 Å)", "energy_meV_per_magnetic_atom": -9.1}, {"order": "spins opposed in half of the V–V pairs at 2.56 Å", "energy_meV_per_magnetic_atom": -8.3}, {"order": "parallel spins (0.2 μB on Zr, 0.4 μB on Ti and 0.3 μB on V)", "energy_meV_per_magnetic_atom": 0}, {"order": "no moments", "energy_meV_per_magnetic_atom": 7.9}]}, "structure": {"cell": {"a": 5.224, "c": 7.024}, "sites": [["Zr", "2a", 0, 0, 0], ["Ti", "2c", 0, 0.5, 0.25], ["V", "8i", 0.263, 0, 0.3879]], "relaxed_in": "r²SCAN", "starting_structure": "a calculated one from the Alexandria database"}, "ground_state": {"method": "r²SCAN", "program": "dft", "energy_above_hull_meV_per_atom": 97}, "notes_on_the_results": {"notes": ["By their coarse meshes of k-points, the list's energies can be several meV off.", "The crystal's relaxation began in space group F-43m with 6 atoms in the primitive cell, and didn't keep that symmetry.", "The magnetic order is undecided, since the lowest states are too close to rank with confidence. One of them has a net moment of 1.2 μB per formula unit, and the values are for another. Spins are parallel out to 2.48 Å, and opposed in all of the V–V pairs at 2.50 Å and in all at 2.61 Å. The spins form alternating (001) layers, 1.6 to 1.9 Å apart. In the usual cubic axes of the undistorted crystal, they are (100) layers.", "This is the lowest state found from 11 collinear starts. The list's distances and energies, per V, are from rougher runs with fewer k-points, on the structure relaxed from parallel spins. With the two compared states relaxed and with the full k-points, this state lies 20 meV per V below parallel spins.", "This order ends lower than in the list, after a relaxation that strains the crystal by up to 2.9% and shifts atoms by up to 0.11 Å."]}}